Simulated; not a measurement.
{"formula": "TiSn3O8", "space_group": "Immm", "property": "surface energy and band edges", "of": {"face": "(0 1 0)", "termination": "2 O, with TiSn3O4 at 1.32 Å beneath it as cut"}, "method": {"name": "r²SCAN on a slab, with HSE06 for the band edges that are marked so", "program": "dft", "known_error": "In our tests on ten faces, ionisation energies were on average 0.4 eV off in HSE06 and 0.8 in r²SCAN, and up to 1.1 and 1.7 too low (MgO), and seven faces' affinities 0.3 and 0.4 eV off on average, and up to 0.9 and 1.2; the surface energy is untested."}, "notes": ["The band edges are the crystal's own, and leave out the face's states in the gap.", "The cut breaks 4.8 Sn–O (2.02 Å) and 4.8 Ti–O (2.00 Å) bonds per nm², for the two new faces together.", "The slab is bare and stoichiometric. A learned potential (PET-OMat) chose its cut and starting positions, from which r²SCAN relaxed it, with its middle held. A reconstruction may have been missed.", "The values leave out spin–orbit coupling.", "The remaining notes are on the crystal's structure and ground state.", "The gap in r²SCAN is typically 20 to 30% too narrow, by our tests."], "caution": "Some of these results are doubtful; see the notes after them.", "structure": {"cell": {"a": 6.291, "b": 6.669, "c": 6.681}, "sites": [["Ti", "2a", 0, 0, 0], ["Sn", "2b", 0, 0.5, 0.5], ["Sn", "4f", 0.2492, 0.5, 0], ["O", "4g", 0, 0.2997, 0], ["O", "4h", 0, 0.1964, 0.5], ["O", "8m", 0.2392, 0, 0.1906]], "relaxed_in": "r²SCAN", "starting_structure": "an ordered model of a disordered alloy, made by putting other elements into a structure from the Materials Project or the Crystallography Open Database and relaxing it with the learned potential PET-OMat", "slab": {"atoms": 72, "thickness_A": 20.0, "surface_cell": {"a": 6.29, "b": 6.68, "gamma": 90.0}}}, "values": {"surface_energy_J_per_m2": 1.29, "ionisation_energy_eV": 8.16, "electron_affinity_eV": 5.69, "ionisation_energy_hse06_eV": 9.03, "electron_affinity_hse06_eV": 5.27, "gap_at_face_eV": 1.3, "filled_surface_states_above_valence_top_eV": 0.48, "empty_surface_states_below_conduction_bottom_eV": 0.7, "tensile_surface_stress_averaged_over_directions_N_per_m": 0.7, "outer_atoms_move_out_from_slab_middle_A": {"O": 0.05}}, "ground_state": {"method": "r²SCAN", "program": "dft", "energy_above_hull_meV_per_atom": 28, "magnetic_order": "none"}, "notes_on_the_results": {"notes": ["The surface stress isn't converged with thickness: a thinner slab gives 1.5 N/m."]}, "run_times": {"this_property": ["The learned potential PET-OMat, first guess at the structure, which DFT may not use (12 atoms): 9 s on 4 vCPUs (AMD EPYC).", "The learned potential PET-OMat, screening and relaxations of candidate slabs, 3 runs (at most 128 atoms): from 69 s (1 face) to 6.3 min (13 faces) on 16 vCPUs, summing to 9.2 min.", "r²SCAN relaxation in a fixed cell, 6 runs (9 k-points, cell with vacuum): from 14 s (48 atoms, 6 steps) to 28 s (72 atoms, 7 steps) on 16 vCPUs (AMD EPYC), summing to 2.1 min.", "r²SCAN single point, 8 runs: from 8 s (12 atoms, 96 k-points) to 39 s (48 atoms, 12 k-points, cell with vacuum) on 4 vCPUs (AMD EPYC), summing to 2.9 min.", "r²SCAN single point, 5 runs (cell with vacuum): from 13 s (36 atoms, 16 k-points) to 23 s (72 atoms, 12 k-points) on 16 vCPUs (AMD EPYC), summing to 1.7 min.", "r²SCAN single point with band energies, 3 runs (cell with vacuum): from 36 s (72 atoms, 12 k-points, bands at 16 k-points) to 56 s (60 atoms, 16 k-points, bands at 24 k-points) on 16 vCPUs (AMD EPYC), summing to 2.2 min.", "r²SCAN single point with band energies, 2 runs (12 atoms, bands at 1 k-point): 6 s (4×4×4 k-mesh) and 6 s (45 k-points) on 4 vCPUs (AMD EPYC).", "HSE06 single point with band energies (12 atoms, 4×4×4 k-mesh, bands at 1 k-point): 16 s on 16 vCPUs (AMD EPYC).", "HSE06 single point, 3 runs (cell with vacuum): from 3.8 min to 4.3 min (both of those: 48 atoms, 4 k-points) on 16 vCPUs (AMD EPYC), summing to 12 min.", "Together these used 7.6 vCPU-hours.", "These runs were for 3 cuts of its faces together."]}}